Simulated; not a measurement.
{"formula": "LuTaO4", "space_group": "C2/c", "property": "point defect", "of": {"defect": "Zr on Lu's site"}, "method": {"name": "r²SCAN supercell at one k-point, searched from several starting structures in PBEsol, corrected for its size, and set against HSE06's band edges", "program": "VASP 6.6.1, with our DFT code for the band edges and the permittivity, and pydefect 0.10.1 for the correction", "known_error": "Twenty donors' levels were 0.15 eV from measured ones on average, but the seven deeper than 0.1 eV were 0.4 off and the worst 1.4; formation energies were 0.5 eV off for Schottky and Frenkel pairs, nearly all in halides, and a like calculation of neutral oxygen vacancies was 0.8 eV off."}, "notes": ["Charges from +1 to −1 were calculated, in a supercell of 60 atoms whose images lie 9.7 Å apart. There, at one mean-value k-point, away from Γ, VASP relaxed nine defect structures with PBEsol, and then, with r²SCAN, the best at each charge that the defect held. A relaxation stops, often at its first step in the second functional, once it is predicted to gain under 4 meV more in the first or 8 meV in the second, and that gain is counted. One that runs out of steps may have up to 50 meV left. The size correction (after Kumagai and Oba) uses a static permittivity of 14 to 29 by axis.", "Where Zr has a partly filled d or f shell, its levels are less sure, since r²SCAN misplaces such a shell.", "Only the nearest neighbours are listed, so longer bonds may be left out. In such a compound of Ta, HSE06's gap may be too wide as well as too narrow, and the levels' depths err with it. The edges' error also passes into the formation energies of charged states, and of those with a shallow or localised carrier.", "The remaining notes are on the crystal's structure and ground state.", "In a wide-gap oxide of Ti, V, Nb, Ta, Mo or W, the gap in r²SCAN is typically 0 to 15% below the measured edge of absorption, by our tests."], "caution": "Some of these results are doubtful; see the notes after them.", "values": {"host_band_gap_eV": 5.72, "stable_charges": [1, 0, -1], "transition_levels": [{"charges": "+1/0", "above_valence_band_eV": 4.72, "below_conduction_band_eV": 1.0, "kind": "electron localised at the defect"}, {"charges": "0/-1", "above_valence_band_eV": null, "below_conduction_band_eV": null}], "formation_energy_with_fermi_level_at_valence_band_top_eV": {"+1": -4.03, "0": 0.69, "-1": 6.2}, "formation_energy_with_fermi_level_in_mid_gap_eV": -1.17, "growth_for_these_energies": {"favours_the_defect": "most", "chemical_potentials_from_elements_at_0_K_eV": {"Zr": -2.66, "Lu": -3.89}, "in_equilibrium_with": ["solid Ta₄O₅ (structure by analogy)", "solid Ta₂O₅ (structure by analogy)", "solid ZrO₂ from the Materials Project"]}, "unpaired_electrons": {"+1": 0, "0": 1, "-1": 0}, "capture_of_a_carrier": {"charge_before": 0, "captures": "hole", "zero_phonon_line_eV": 4.72, "relaxation_energy_eV": 0.9, "mean_phonon_energy_meV": 77, "huang_rhys_factor": 11.6, "classical_barrier_to_nonradiative_capture_eV": 4.06, "emission_peak_if_radiative_eV": 3.82, "emission_width_at_300_K_eV": 0.65}}, "structure": {"cell": {"a": 6.918, "b": 10.831, "c": 5.025, "beta": 131.04}, "sites": [["Lu", "4e", 0, 0.1314, 0.25], ["Ta", "4e", 0, 0.6033, 0.25], ["O", "8f", 0.1612, 0.2887, 0.6608], ["O", "8f", 0.246, 0.4684, 0.2173]], "relaxed_in": "r²SCAN", "starting_structure": "a calculated one from the Materials Project"}, "ground_state": {"method": "r²SCAN", "program": "our DFT code", "energy_above_hull_meV_per_atom": 0, "magnetic_order": "none"}, "notes_on_the_results": {"notes": ["Aligned by the mean electrostatic potential, HSE06's valence-band top lies 0.74 eV below r²SCAN's, and its conduction-band bottom 0.37 eV above r²SCAN's, whose gap is 4.60 eV with the supercell's settings. These values leave out spin–orbit coupling, which narrows the ground state's gap by 0.05 eV. Unless it is said below, a deep level stays put while those edges move, so its depth changes by that edge's shift.", "At the level (+1/0) the electron is localised on a single Ta (one with 6 O neighbours). Its energy is taken from the orbital that it fills, in the distorted cell with that orbital empty, since r²SCAN would spread it out, and moves with the conduction-band bottom from r²SCAN to HSE06. The level (0/−1) isn't settled, since if the localised electron comes out too deep, it comes out too near the conduction band. The crossing (+1/−1) doesn't depend on that, and lies 5.12 eV above the valence-band top.", "At a charge of +1, it has 8 O at 2.15 to 2.35 Å, where Lu had 8 O at 2.25 to 2.42 Å. At a charge of −1, it has 8 O at 2.11 to 2.53 Å, where Lu had 8 O at 2.25 to 2.42 Å. At a charge of 0 the defect has the localised electron. 68% of its orbital is on one Ta, with 6% on one Zr nearby. The Ta's 6 bonds to O, of 1.86 to 2.37 Å, lengthen by between 0.04 and 0.08 Å.", "At a charge of 0 the defect can capture a hole from the valence-band top, which frees 4.72 eV. The atoms then move, by 1.6 amu^½ Å in mass-weighted distance, and give 0.90 eV to phonons, so the emission peaks at 3.82 eV. Of that relaxation, 0.34 eV is the correction for the cell's size, mostly for the ions' polarisation beyond it. The motion and its forces are only those within the cell. By the forces that set off that motion, the phonons' mean energy is 77 meV, and so the Huang–Rhys factor is 12. That makes the band 0.62 eV wide at half its height in the cold, and 0.65 eV at 300 K. The two states' parabolas cross 4.1 eV up, which is the classical barrier to capture without light. Any error in HSE06's gap passes into these energies. Stiff modes rule the phonons' mean energy, so the Huang–Rhys factor is a lower bound. The hole is taken from its band's edge, though by this method it first traps itself in this crystal, by 0.37 eV, which would lower the zero-phonon line by as much. In our tests in GaN, this method's emission peaks were 0.15 to 0.9 eV too low.", "By this method an electron also traps itself in the perfect crystal, by 0.64 eV, so no more than the rest of its depth binds it to the defect.", "These numbers aren't settled, and are only for information. Counted from the valence-band top, the runs put the level (0/−1) at 5.52 eV.", "O₂ is taken as no richer than at 1000 K and 1 bar, and all else is at 0 K. With the Fermi level less than 4.03 eV above the valence-band top its energy is below zero, so it would form until it had pushed the Fermi level back.", "Another form of this crystal is 3 meV per atom lower, so this one may be unstable to a distortion that this supercell can't hold."]}, "run_times": {"this_property": ["Our DFT code, r²SCAN single point (12 atoms, 75 k-points): 8 s on 4 vCPUs (AMD EPYC).", "Our DFT code, HSE06 single point with band energies (12 atoms, 45 k-points, bands at 4 k-points): 45 s on 16 vCPUs (AMD EPYC).", "Our DFT code, r²SCAN single point with band energies (12 atoms, 147 k-points, bands at 4 k-points): 12 s on 4 vCPUs (AMD EPYC).", "Our DFT code, r²SCAN DFPT Γ-point phonons, permittivity and Born charges with their ground state (12 atoms, 75 k-points, further k-points of its own for the field's response): 20 s on 16 vCPUs (AMD EPYC).", "pydefect, finite-size charge corrections, 16 runs: 3 s each on 4 vCPUs (AMD EPYC), summing to 48 s.", "Its runs, timed or not, include those on the perfect crystal, and any on an element, but not those behind its hull of competing phases."]}}